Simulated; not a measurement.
{"formula": "GaTi4N3", "space_group": "P6_3/mmc", "property": "shifts of the vibrations at Γ with pressure", "method": {"name": "harmonic modes at Γ, from force constants by perturbation theory in r²SCAN, in cells with 2% less and more volume, with the shape and atoms relaxed", "program": "The DFT code, with our own scripts for the modes and their slopes", "known_error": "In our only test on a metal, Sb, the slope was nearly twice the measured one, while in 14 insulators without moments, half of 62 measured slopes, all under 10 cm⁻¹ per GPa, were met within 0.4."}, "notes": ["A Grüneisen parameter is −d ln ν/d ln V, and a slope is that times the frequency over the bulk modulus, both at zero pressure and 0 K.", "In our tests, two codes' Grüneisen parameters differed by up to 0.15 for lines above 170 cm⁻¹, and mostly by up to 0.4 for those from 90 to 150, and none under 90 was compared. For a line near 90 cm⁻¹ that pressure softens fast, they were −5.9 and −4.4.", "In our tests on 20 non-magnetic metals in r²SCAN, 1.5 times the k-points along each axis changed the highest line's Grüneisen parameter by 3% or less in 18, and by 10 and 14% in the other two.", "The k-points can move a metal's low modes far: in our tests a denser mesh raised one by half in one metal, and made a large imaginary one real in another."], "caution": "Some of these results are doubtful; see the notes after them.", "values": {"highest_mode_slope_cm-1_per_GPa": 3.7, "highest_mode_gruneisen_parameter": 1.32, "least_gruneisen_parameter_of_modes_from_50_cm-1": 1.23, "modes": [{"frequency_cm-1": 69, "symmetry": "E2u", "allowed_in": "neither Raman nor infrared", "gruneisen_parameter": 1.9, "slope_cm-1_per_GPa": 0.6, "kinetic_energy_and_motion": "Ti 82%, N 18%"}, {"frequency_cm-1": 77, "symmetry": "E2g", "allowed_in": "Raman", "gruneisen_parameter": 1.8, "slope_cm-1_per_GPa": 0.7, "kinetic_energy_and_motion": "Ga 73%, Ti 24%"}, {"frequency_cm-1": 108, "symmetry": "B2u", "allowed_in": "neither Raman nor infrared", "gruneisen_parameter": 2.1, "slope_cm-1_per_GPa": 1.1, "kinetic_energy_and_motion": "Ti 81%, N 19%"}, {"frequency_cm-1": 110, "symmetry": "E1u", "allowed_in": "infrared", "gruneisen_parameter": 2.3, "slope_cm-1_per_GPa": 1.2, "kinetic_energy_and_motion": "Ga 74%, Ti 21%"}, {"frequency_cm-1": 129, "symmetry": "B1g", "allowed_in": "neither Raman nor infrared", "gruneisen_parameter": 1.4, "slope_cm-1_per_GPa": 0.8, "kinetic_energy_and_motion": "Ga 59%, Ti 37%"}, {"frequency_cm-1": 141, "symmetry": "E1g", "allowed_in": "Raman", "gruneisen_parameter": 1.8, "slope_cm-1_per_GPa": 1.1, "kinetic_energy_and_motion": "Ti 88%"}, {"frequency_cm-1": 143, "symmetry": "E2g", "allowed_in": "Raman", "gruneisen_parameter": 2.1, "slope_cm-1_per_GPa": 1.4, "kinetic_energy_and_motion": "Ti 65%, Ga 27%"}, {"frequency_cm-1": 202, "symmetry": "E1u", "allowed_in": "infrared", "gruneisen_parameter": 1.92, "slope_cm-1_per_GPa": 1.8, "kinetic_energy_and_motion": "Ti 94%"}, {"frequency_cm-1": 207, "symmetry": "E2u", "allowed_in": "neither Raman nor infrared", "gruneisen_parameter": 1.85, "slope_cm-1_per_GPa": 1.8, "kinetic_energy_and_motion": "Ti 97%"}, {"frequency_cm-1": 213, "symmetry": "A2u", "allowed_in": "infrared", "gruneisen_parameter": 2.05, "slope_cm-1_per_GPa": 2.0, "kinetic_energy_and_motion": "Ga 68%, Ti 26%"}, {"frequency_cm-1": 227, "symmetry": "E2g", "allowed_in": "Raman", "gruneisen_parameter": 1.94, "slope_cm-1_per_GPa": 2.0, "kinetic_energy_and_motion": "Ti 99%"}, {"frequency_cm-1": 229, "symmetry": "A1g", "allowed_in": "Raman", "gruneisen_parameter": 1.58, "slope_cm-1_per_GPa": 1.7, "kinetic_energy_and_motion": "Ti 88%"}, {"frequency_cm-1": 229, "symmetry": "E1g", "allowed_in": "Raman", "gruneisen_parameter": 1.92, "slope_cm-1_per_GPa": 2.0, "kinetic_energy_and_motion": "Ti 100%"}, {"frequency_cm-1": 272, "symmetry": "B1g", "allowed_in": "neither Raman nor infrared", "gruneisen_parameter": 2.07, "slope_cm-1_per_GPa": 2.6, "kinetic_energy_and_motion": "Ti 53%, Ga 39%"}, {"frequency_cm-1": 349, "symmetry": "B2u", "allowed_in": "neither Raman nor infrared", "gruneisen_parameter": 1.32, "slope_cm-1_per_GPa": 2.1, "kinetic_energy_and_motion": "Ti 96%"}, {"frequency_cm-1": 355, "symmetry": "A2u", "allowed_in": "infrared", "gruneisen_parameter": 1.56, "slope_cm-1_per_GPa": 2.6, "kinetic_energy_and_motion": "Ti 89%"}, {"frequency_cm-1": 402, "symmetry": "A1g", "allowed_in": "Raman", "gruneisen_parameter": 1.23, "slope_cm-1_per_GPa": 2.3, "kinetic_energy_and_motion": "Ti 100%"}, {"frequency_cm-1": 403, "symmetry": "B1g", "allowed_in": "neither Raman nor infrared", "gruneisen_parameter": 1.34, "slope_cm-1_per_GPa": 2.5, "kinetic_energy_and_motion": "Ti 98%"}, {"frequency_cm-1": 497, "symmetry": "E2u", "allowed_in": "neither Raman nor infrared", "gruneisen_parameter": 1.67, "slope_cm-1_per_GPa": 3.8, "kinetic_energy_and_motion": "N 89%; stretches Ti–N"}, {"frequency_cm-1": 497, "symmetry": "E1u", "allowed_in": "infrared", "gruneisen_parameter": 1.67, "slope_cm-1_per_GPa": 3.8, "kinetic_energy_and_motion": "N 89%; stretches Ti–N"}, {"frequency_cm-1": 556, "symmetry": "B2u", "allowed_in": "neither Raman nor infrared", "gruneisen_parameter": 1.58, "slope_cm-1_per_GPa": 4.0, "kinetic_energy_and_motion": "N 82%, Ti 18%; stretches Ti–N"}, {"frequency_cm-1": 558, "symmetry": "A2u", "allowed_in": "infrared", "gruneisen_parameter": 1.55, "slope_cm-1_per_GPa": 4.0, "kinetic_energy_and_motion": "N 82%, Ti 18%; stretches Ti–N"}, {"frequency_cm-1": 571, "symmetry": "A1g", "allowed_in": "Raman", "gruneisen_parameter": 1.44, "slope_cm-1_per_GPa": 3.8, "kinetic_energy_and_motion": "N 88%; stretches Ti–N"}, {"frequency_cm-1": 573, "symmetry": "B1g", "allowed_in": "neither Raman nor infrared", "gruneisen_parameter": 1.47, "slope_cm-1_per_GPa": 3.9, "kinetic_energy_and_motion": "N 87%; stretches Ti–N"}, {"frequency_cm-1": 579, "symmetry": "E2u", "allowed_in": "neither Raman nor infrared", "gruneisen_parameter": 1.46, "slope_cm-1_per_GPa": 3.9, "kinetic_energy_and_motion": "N 89%; stretches Ti–N"}, {"frequency_cm-1": 581, "symmetry": "E1u", "allowed_in": "infrared", "gruneisen_parameter": 1.46, "slope_cm-1_per_GPa": 3.9, "kinetic_energy_and_motion": "N 89%; stretches Ti–N"}, {"frequency_cm-1": 590, "symmetry": "E1g", "allowed_in": "Raman", "gruneisen_parameter": 1.43, "slope_cm-1_per_GPa": 3.9, "kinetic_energy_and_motion": "N 88%; stretches Ti–N"}, {"frequency_cm-1": 592, "symmetry": "E2g", "allowed_in": "Raman", "gruneisen_parameter": 1.43, "slope_cm-1_per_GPa": 3.9, "kinetic_energy_and_motion": "N 88%; stretches Ti–N"}, {"frequency_cm-1": 598, "symmetry": "A2u", "allowed_in": "infrared", "gruneisen_parameter": 1.31, "slope_cm-1_per_GPa": 3.6, "kinetic_energy_and_motion": "N 96%; stretches Ti–N"}, {"frequency_cm-1": 608, "symmetry": "B2u", "allowed_in": "neither Raman nor infrared", "gruneisen_parameter": 1.32, "slope_cm-1_per_GPa": 3.7, "kinetic_energy_and_motion": "N 95%; stretches Ti–N"}], "bulk_modulus_GPa": 216, "percent_change_of_axes_for_1_percent_of_volume": {"a": 0.32, "c": 0.35}}, "structure": {"cell": {"a": 2.988, "c": 23.089}, "sites": [["Ga", "2c", "1/3", "2/3", 0.25], ["Ti", "4e", 0, 0, 0.156], ["Ti", "4f", "1/3", "2/3", 0.0545], ["N", "2a", 0, 0, 0], ["N", "4f", "1/3", "2/3", 0.6066]], "relaxed_in": "r²SCAN", "starting_structure": "a calculated one, made by putting other elements into a structure from the Materials Project or the Crystallography Open Database and relaxing it with the learned potential PET-OMat"}, "ground_state": {"method": "r²SCAN", "program": "dft", "energy_above_hull_meV_per_atom": 0, "magnetic_order": "none"}, "notes_on_the_results": {"notes": ["If it's really a metal, free electrons largely hide the infrared lines.", "A separate calculation of its harmonic spectrum, by frozen waves, found no imaginary mode at its own wavevectors.", "The remaining notes are on the crystal's structure and ground state.", "The ground state's bands, in r²SCAN, touch or overlap only slightly, and that functional can close a real gap."]}, "run_times": {"this_property": ["r²SCAN relaxation in a fixed cell, 5 runs (16 atoms, 867 k-points): from 10 s (1 step) to 46 s (4 steps) on 16 vCPUs, summing to 2.4 min.", "r²SCAN DFPT Γ-point phonons with their ground state, 3 runs (16 atoms, 867 k-points): 18 to 19 min each on 16 vCPUs (AMD EPYC), summing to 55 min.", "Together these used 15 vCPU-hours."]}}